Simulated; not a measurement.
{"material": "amorphous Fe₇₆B₁₆Co₈", "nominal_atomic_percent": {"B": 16.0, "Co": 8.0, "Fe": 76.0}, "how_its_cells_were_made": "The learned potential PET-OMat-S 1.0 cooled 4 melts of about 100 atoms (starting temperature 2500 to 3000 K) at 70 to 83 K/ps, with its pressure corrected to DFT's, to 45% of their starting temperature, and then to 300 K in a few ps. VASP, in r²SCAN at one k-point, with collinear spin from a ferromagnetic start, then relaxed each glass's atoms and volume at 0 K. So fast a quench leaves more disorder than a real glass has, and the composition may really crystallise or unmix.", "cell": "Number 4 of 4. One cell's values scatter about the glass's.", "atoms_in_the_cell": {"B": 16, "Co": 8, "Fe": 76}, "structure": {"method": "A learned potential's quench, relaxed in r²SCAN by VASP.", "cubic_cell_side_angstrom": 10.267, "positions_angstrom": {"B": [[4.09, 2.1, 1.33], [9.69, 8.27, 5.9], [9.65, 9.78, 1.21], [8.63, 4.61, 1.0], [0.71, 1.18, 4.56], [2.32, 8.35, 7.17], [5.1, 4.33, 8.13], [6.63, 0.52, 7.09], [1.61, 5.62, 9.22], [0.23, 0.38, 8.1], [0.15, 9.08, 2.72], [4.45, 3.14, 5.25], [3.12, 5.75, 2.99], [6.32, 7.03, 0.82], [4.04, 8.69, 7.95], [9.06, 4.34, 9.58]], "Co": [[7.55, 6.04, 6.59], [6.01, 2.72, 1.88], [3.11, 4.55, 8.43], [8.92, 3.92, 5.14], [2.54, 1.79, 5.34], [7.81, 7.98, 5.25], [4.29, 2.02, 3.47], [9.55, 5.26, 2.81]], "Fe": [[3.25, 6.96, 8.65], [1.89, 9.94, 3.66], [6.66, 4.95, 1.59], [6.3, 0.57, 2.8], [2.83, 3.83, 4.07], [7.35, 0.08, 8.91], [9.57, 9.38, 9.48], [4.29, 10.03, 4.44], [7.78, 2.07, 6.42], [6.32, 2.42, 8.2], [9.64, 7.69, 1.25], [5.37, 8.68, 1.62], [3.64, 8.79, 0.03], [1.56, 9.44, 1.19], [0.28, 8.23, 7.64], [1.47, 8.01, 5.2], [8.08, 6.39, 10.27], [0.45, 3.15, 3.87], [2.86, 6.14, 0.76], [5.08, 4.56, 3.87], [8.28, 9.46, 2.85], [10.13, 3.11, 1.0], [7.48, 5.39, 4.11], [2.12, 2.03, 2.22], [9.75, 9.77, 4.59], [6.6, 2.72, 4.27], [7.53, 7.2, 2.52], [3.82, 5.05, 6.17], [3.77, 7.63, 5.93], [7.09, 0.08, 5.01], [1.55, 4.59, 2.22], [5.07, 5.72, 10.04], [10.25, 1.98, 6.43], [8.22, 1.05, 0.98], [1.18, 7.55, 9.86], [1.53, 3.88, 6.31], [5.27, 1.38, 5.9], [3.42, 7.96, 3.29], [3.96, 2.68, 7.32], [9.75, 6.06, 8.44], [9.74, 6.12, 5.88], [1.35, 7.14, 2.42], [9.64, 7.42, 3.84], [5.63, 6.53, 5.1], [0.65, 1.07, 10.23], [4.82, 0.34, 8.4], [3.4, 10.13, 6.57], [8.77, 4.0, 7.45], [8.3, 3.18, 2.59], [7.52, 8.9, 0.59], [4.89, 3.19, 9.93], [6.98, 4.9, 8.77], [5.65, 0.67, 0.37], [10.21, 1.0, 2.5], [5.08, 6.44, 2.5], [5.37, 6.43, 7.59], [3.76, 0.09, 2.04], [5.78, 8.18, 9.3], [1.62, 6.25, 7.11], [8.75, 10.02, 6.9], [3.98, 4.15, 1.79], [9.13, 1.89, 8.8], [6.17, 4.09, 6.28], [3.15, 1.05, 10.12], [7.51, 3.04, 10.25], [1.09, 10.12, 6.28], [2.36, 3.39, 0.11], [0.26, 5.48, 0.45], [0.64, 3.79, 8.67], [5.94, 8.87, 6.71], [7.99, 7.84, 8.12], [2.02, 9.65, 8.77], [8.8, 1.59, 4.3], [1.5, 5.74, 4.5], [5.95, 8.5, 3.88], [1.86, 1.78, 8.07]]}}, "density": {"method": "The volume that VASP's r²SCAN gave after the learned potential's quench.", "known_error": "Against 31 measured amorphous metals it was 3% high on average, and its root-mean-square error in a change was 9%.", "g_per_cm3": 7.5}}